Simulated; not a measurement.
{"formula": "Sc3Au2Sn3", "space_group": "P-62m", "property": "relaxed structure and formation energy", "method": {"name": "r²SCAN", "program": "our DFT code", "known_error": "On alloys and other crystals with few anions or none in our tests, it missed measured formation enthalpies by 0.05 eV per atom and volumes by 1.5% on average. Its competing phases and elements may have used any of our builds. Put on one zero, their energies agreed within 0.13 meV per atom in nine of ten, but about one magnetic run in fifty ended in another state."}, "notes": ["A learned potential took the relaxation's first steps, and DFT finished it. No distortion of lower symmetry was looked for, except any that an order of spins or orbitals brings, so the crystal may be unstable against one.", "The values with spin–orbit coupling rest on a further run, with no atom moved. All the others leave it out. In our tests on six compounds, our DFT code and VASP differed by 0.01 eV per atom on average in the coupling's effect on the formation energy.", "The hull is built from a list of measured and predicted phases of these elements, in the same method. Most of those were relaxed by a learned potential and then loosely by DFT, which in a few left the potential's cell as it was.", "In our tests the cohesive energies of 22 transition metals missed by 0.4 eV per atom on average, and a compound carries its elements' errors in proportion.", "The states at the Fermi level are averaged over about 0.1 eV.", "The formation energy is relative to hcp Sc (ferromagnetic in r²SCAN, unlike the real metal; the moments lower that metal by about 40 meV per Sc atom), fcc Au and grey Sn.", "Our list of phases has no other structure of this formula, so none was compared.", "r²SCAN puts grey tin, the reference for Sn, about 0.1 eV per atom too far below white tin, the metal (against the real difference in Mehl et al., arXiv:2010.07168). So a metal's formation energy can be about 0.1 eV too high for each Sn atom, as our fit to measured intermetallics also finds, with a wide scatter. That changes its energy above the hull only where elemental Sn is a competing phase."], "structure": {"cell": {"a": 7.636, "c": 3.378}, "sites": [["Sc", "3f", 0.38, 0, 0], ["Au", "2d", "1/3", "2/3", 0.5], ["Sn", "3g", 0.7455, 0, 0.5]], "relaxed_in": "r²SCAN", "before_relaxation": {"source": "a calculated one from the Alexandria database", "space_group": "P-62m", "cell": {"a": 7.692, "c": 3.377}, "sites": [["Sc", "3f", 0.3809, 0, 0], ["Au", "2d", "1/3", "2/3", 0.5], ["Sn", "3g", 0.7483, 0, 0.5]]}}, "values": {"formation_energy_eV_per_atom": -0.689, "energy_above_hull_meV_per_atom": 123, "cohesive_energy_eV_per_atom": 4.28, "band_gap_eV": 0.0, "states_at_fermi_level_per_eV_per_atom": 0.55, "unenhanced_sommerfeld_coefficient_mJ_per_K2_per_mol_of_atoms": 1.3, "density_g_per_cm3": 8.61, "volume_Å3_per_atom": 21.32, "magnetic_order": "none", "formation_energy_with_spin_orbit_eV_per_atom": -0.704, "band_gap_with_spin_orbit_eV": 0.0, "states_at_fermi_level_with_spin_orbit_per_eV_per_atom": 0.55, "dimensions_of_bonding": 3, "is_polar": false, "nearest_neighbours_Å": {"Au–Sn": 2.89, "Sc–Au": 2.92}, "neighbours": {"Sc": "4 Au at 2.92 Å, 6 Sn (4 at 3.07 and 2 at 3.26 Å) and 2 Sc at 3.38 Å", "Au": "3 Sn at 2.89 Å, 6 Sc at 2.92 Å and 2 Au at 3.38 Å", "Sn": "2 Au at 2.89 Å, 6 Sc (4 at 3.07 and 2 at 3.26 Å) and 4 Sn (2 at 3.37 and 2 at 3.38 Å)"}, "lowest_mixture_of_other_formulas": [{"formula": "ScAuSn", "space_group": "F-43m", "share_of_atoms": 0.75, "formation_energy_eV_per_atom": -0.852, "structure_is_from": "the Materials Project"}, {"formula": "ScSn", "space_group": "I4_1/amd", "share_of_atoms": 0.25, "formation_energy_eV_per_atom": -0.695, "structure_is_by_analogy": true}], "energy_above_that_mixture_meV_per_atom": 123}, "notes_on_the_results": {"notes": ["No lower state came from starting with parallel or opposed spins."]}, "run_times": {"relaxation_and_ground_state": ["The learned potential PET-MAD, first guess at the structure, which DFT may not use (8 atoms): 13 s on 4 vCPUs (Intel Xeon).", "Our DFT code, r²SCAN single point, 11 runs: from 8 s (8 atoms, 275 k-points, light settings) to 27 s (16 atoms, 150 k-points, spin-polarised, light settings) on 4 vCPUs (AMD EPYC), summing to 2.7 min.", "Our DFT code, r²SCAN single point, 3 runs (16 atoms, spin-polarised, light settings): from 22 s (150 k-points) to 38 s (198 k-points) on 16 vCPUs (AMD EPYC), summing to 91 s.", "Our DFT code, r²SCAN relaxation (8 atoms, 275 k-points, 5 steps): 20 s on 4 vCPUs (AMD EPYC).", "Our DFT code, r²SCAN relaxation (8 atoms, 735 k-points, 5 steps): 12 s on 16 vCPUs (AMD EPYC).", "Our DFT code, r²SCAN single point with band energies (8 atoms, 300 k-points, bands at 140 k-points): 19 s on 4 vCPUs (AMD EPYC).", "Our DFT code, r²SCAN single point with density of states (8 atoms, 144 k-points, 1,152-point k-mesh for the density of states): 12 s on 4 vCPUs (AMD EPYC).", "Our DFT code, r²SCAN+SOC single point with density of states (8 atoms, 144 k-points, 1,152-point k-mesh for the density of states): 19 s on 16 vCPUs (AMD EPYC).", "Together these used 48 vCPU-minutes."]}}